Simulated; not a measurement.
{"formula": "PdBi2", "space_group": "Fm-3m", "property": "plasma frequency and Fermi velocity", "method": {"name": "r²SCAN+rVV10", "program": "The DFT code and BoltzTraP2 26.3.1", "known_error": "In our tests on 28 metals, its plasma frequencies missed the measured ones by 13% in the median and were mostly too high, most of all in the magnets Fe and FeSn, at 1.7 and 2.6 times the measured."}, "notes": ["BoltzTraP2 interpolated the bands from 560 irreducible k-points. The sums over the Fermi surface are at 300 K, without spin–orbit coupling. The plasma frequency is Drude's, unscreened. All electrons are taken to have one mean free path λ, which isn't calculated. Correlations that make electrons heavier are left out."], "structure": {"cell": {"a": 6.77}, "sites": [["Pd", "4a", 0, 0, 0], ["Bi", "8c", 0.25, 0.25, 0.25]], "relaxed_in": "r²SCAN+rVV10", "starting_structure": "a calculated one from the Alexandria database"}, "values": {"plasma_frequency_eV": 5.44, "rms_fermi_velocity_1e5_m_per_s": 9.04, "resistivity_times_mean_free_path_1e-16_ohm_m2": 15.9}, "ground_state": {"method": "r²SCAN+rVV10", "program": "dft", "energy_above_hull_meV_per_atom": 0, "magnetic_order": "none"}, "notes_on_the_results": {"notes": ["On their own k-mesh, these sums have 0.36 states per eV and atom at the Fermi level."]}, "run_times": {"this_property": ["r²SCAN+rVV10 single point with band energies, 7 runs (3 atoms, 8×8×8 k-mesh): from 5 s (bands at 45 k-points) to 16 s (bands at 320 k-points) on 4 vCPUs, summing to 67 s.", "BoltzTraP2, band interpolation and Boltzmann transport, 4 runs (3 atoms, 4 bands): from 9 s (45 irreducible k-points) to 14 s (560 irreducible k-points) on 4 vCPUs (AMD EPYC), summing to 42 s.", "Together these used 7.3 vCPU-minutes."]}}